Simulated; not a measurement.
{"formula": "Ca2La2Pd15", "space_group": "R-3m", "property": "a calculation that gave no result", "of": {"calculation": "a search for hops corrected by DFT", "settings": {"ion": "Pd", "by": "interstitial", "directions": 1}}, "method": {"name": "a search for hops corrected by DFT, for the crystal as relaxed in r²SCAN", "program": "UPET 0.3.1, and the DFT code"}, "structure": {"cell": {"a": 9.214, "c": 13.975}, "sites": [["Ca", "6c", 0, 0, 0.1031], ["La", "6c", 0, 0, 0.3566], ["Pd", "9d", 0.5, 0, 0.5], ["Pd", "18f", 0.3115, 0, 0], ["Pd", "18h", 0.1633, 0.8367, 0.4883]], "relaxed_in": "r²SCAN", "starting_structure": "a calculated one from the Alexandria database"}, "ground_state": {"method": "r²SCAN", "program": "dft", "energy_above_hull_meV_per_atom": 61, "magnetic_order": "none"}, "notes_on_the_results": {"notes": ["No barrier is given for interstitial Pd, since one candidate hop's saddle wasn't reached or wasn't sought, and the learned potential's rough energy halfway along it, 0.17 eV in this supercell, leaves open that this hop gives a lower path, once 0.16 eV is allowed for that energy's error. The search ran in the learned potential PET-MAD, in a supercell of 76 atoms that repeats every 11.6 Å, with the crystal's lattice held. The interstitial is neutral, since the crystal is a metal. As the potential relaxes it in this supercell, without DFT, the interstitial can rest in several forms. Form A is spread out, with 4 Pd atoms off their sites in place of 3, whose sites span 2.89 Å. Form B, which is 0.16 eV higher, is a pair of Pd atoms 2.62 Å apart that share one Pd1 site. Form C, which is 0.16 eV higher, is spread out, with 3 Pd atoms off their sites in place of 2, whose sites span 2.74 Å. Form D, which is 0.20 eV higher, is at (0.33, 0.67, 0.17), with 2 La at 2.60 Å and 6 Pd at 2.68 Å. In r²SCAN, form A is the lowest, and form C is 0.24 eV higher, form B is 0.24 eV higher and form D is 0.41 eV higher. Energies are counted from the interstitial's lowest form, and the potential's values, in the same supercell, are in brackets. Those values, all of the potential's other figures below and the lengths of the hops come from structures that the potential relaxed and DFT didn't. The interstitial's hops calculated in r²SCAN are one from form A to form A, in which 6 atoms move together, by 1.41, 1.40, 1.07, 1.07, 0.87 and 0.87 Å, with its saddle at 0.19 eV (0.23); one from form A to form A, in which 7 atoms move, but not in step, by 1.85, 1.71, 1.60, 1.07, 0.87, 0.87 and 0.87 Å, at 0.28 eV (0.32). For the form that is 0.41 eV higher, DFT's energy is that of a structure which the potential relaxed and DFT didn't. The potential's own energies, on structures that it relaxed and DFT didn't, give 0.32 eV in this supercell. Taken as they stand, DFT's give a path in all three directions at 0.28 eV. That figure is at best an upper limit, and doesn't count as a value. In the supercell the potential has 0.32 eV for the saddle that limits its own easiest path, and on the same structures, with no atom moved, a second potential, PET-OMat, has 0.31 eV."]}, "run_times": {"this_calculation": ["The learned potential PET-MAD, relaxations and nudged elastic bands for an interstitial's hops, then single points of the smaller cell in PET-OMat (77 atoms, at least 16 paths, minima and saddles relaxed again with 305 atoms): 24 min on 16 vCPUs (AMD EPYC).", "The learned potential PET-MAD, finite-difference Hessian to precondition DFT's steps, 6 runs (77 atoms): 70 s to 1.7 min each on 4 vCPUs (AMD EPYC), summing to 8.2 min.", "r²SCAN single point, 13 runs (77 atoms, 54 k-points): 2.2 to 9.8 min each on 16 vCPUs, summing to 62 min.", "Together these used 23 vCPU-hours."]}}